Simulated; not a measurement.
{"material": "amorphous SiO₂/largely crystalline HfO₂ with an oxide layer of 75% Ca and 25% Sn", "family": "dipole layers between amorphous silica and largely crystalline hafnia", "design": {"dopant": "Sn", "codopant": "Ca", "share": 75}, "added_cations_1e14_per_cm2": {"Ca": 5.44, "Sn": 1.81}, "method": "Learned potentials made this structure. NEP89 quenched the two films, and PET-MAD relaxed them, and then, with every mass set to 25 u, melted the middle of the stack at 5000 K, held it at 3200 K for 4.5 ps, cooled it to 1400 K in 9 ps and then to 100 K, and relaxed it. r²SCAN at 500 eV (PAW, Γ point, dipole correction) then relaxed it for up to 12 steps, towards 0.12 eV/Å. Atoms tagged 0 stayed where the potentials put them, and those tagged 2 moved as one body. The undoped stacks' and crystalline oxides' values were calculated beforehand in the DFT code, with the same PAW files. A threshold shift is the vacuum step of a blank, which is the same stack with a layer of HfO₂, less this stack's.", "check_against_measurements": "This method missed its check: for six elements, differences between mean shifts were 0.32 V off, where 0.25 was allowed and predicting no change gives 0.44. That supports a large change's direction, and not its size. The other quantities are unchecked. No measured shift was compared for Ca. No measured shift was compared for Sn.", "limits": "There is no silicon channel, gate metal or fixed charge, and the layer was put at the interface by hand. The potentials have no explicit long-range electrostatics. PET-MAD's energies favour large dipoles more than r²SCAN's do, so it probably exaggerates differences between layers. The slab's free faces can set its gap. The melt's height is fixed by an assumed volume for each oxide, which the added thickness mostly repeats.", "note": "This is one small glass. Its step scatters from glass to glass by 0.6 to 1.2 V, depending on the layer, so only the mean of many is a prediction. A state's shares are as the DFT code divides it among the atoms, and another division would give other shares.", "zero_of_the_shifts": "The blank only adds HfO₂ to HfO₂, which should shift nothing, yet its vacuum step lies 0.26 ± 0.05 V from that of the stack with no layer, for an unknown cause. So the zero of these shifts is unsure by about that much, and those from the blank were mostly more negative than the measured ones.", "threshold_shift_of_all_cells_V": {"mean": -0.666, "standard_error": 0.08, "cells": 123, "mean_from_the_stack_with_no_layer": -0.394}, "r2SCAN": {"vacuum_step_hafnia_less_silica_eV": -1.577, "slab_gap_eV": 3.442, "highest_filled_state_shares": {"Si": 0.03, "O": 0.94, "Hf": 0.01, "Ca": 0.02, "Sn": 0.0}, "lowest_empty_state_shares": {"Si": 0.0, "O": 0.49, "Hf": 0.3, "Ca": 0.01, "Sn": 0.2}, "threshold_shift_V": -0.398, "largest_force_left_eV_per_angstrom": 0.105, "dopants": {"Ca": {"effective_coordination_number": 5.1, "oxygen_bond_angstrom": 2.388, "share_of_its_oxygens_on_Si": 0.46, "share_of_its_oxygens_on_Hf": 0.69}, "Sn": {"effective_coordination_number": 5.38, "oxygen_bond_angstrom": 2.042, "share_of_its_oxygens_on_Si": 0.18, "share_of_its_oxygens_on_Hf": 0.91}}, "Si_O_Si_bridges": 41, "oxygens_on_one_Si": 14, "O_O_bonds": 0}, "structure_from_the_learned_potentials": {"cell_angstrom": [10.5, 10.5, 29.0], "elements": "Si Si O O O Si O Si Si O O Si O O Si O O O O O O Si O O Si Si Si Si O O O Si O O O O Si O Si O O O O O Si O O O Si O O Si O Si O O Si O O O Si O Si O O O O O Si O Si O O O O Hf O Hf O Hf O O Hf O Hf Hf O O Hf O O O Hf O Hf O Hf O O O Hf O Hf O Hf Hf O Hf O O O O O O O O O O O O Hf O O O O Hf Hf O O Hf O O O Hf Hf Hf O Hf O O Hf O O O Ca Ca O O O Sn O O Sn O O Ca O O Ca Ca O Ca", "tags": "011011000100011110110110101111011001110111111100100100111010000011000100212111112222122221121212211111221112212111212121221212121222212221112211111111111111111111", "positions_angstrom": [[5.265, 9.789, 6.292], [7.525, 5.78, 9.358], [2.015, 7.21, 16.492], [4.364, 3.748, 6.697], [8.544, 5.134, 10.461], [1.394, 3.64, 12.544], [2.082, 4.79, 7.348], [4.171, 7.804, 8.306], [0.012, 1.104, 7.019], [4.542, 1.519, 12.003], [4.382, 6.175, 8.025], [0.307, 8.926, 6.028], [2.952, 1.602, 7.502], [8.45, 1.721, 12.5], [9.029, 9.19, 11.067], [10.225, 2.166, 16.277], [4.492, 6.358, 12.015], [5.263, 8.869, 7.67], [9.382, 2.515, 10.053], [8.329, 0.067, 10.539], [6.665, 4.502, 8.818], [5.284, 7.445, 10.998], [1.809, 2.944, 9.215], [0.81, 10.486, 6.131], [8.346, 1.667, 10.925], [8.231, 9.89, 6.265], [0.318, 8.955, 13.359], [8.058, 8.053, 13.672], [0.714, 3.917, 13.968], [2.985, 10.179, 12.791], [0.596, 0.721, 8.518], [4.256, 4.684, 12.07], [0.25, 4.161, 11.499], [3.448, 6.298, 5.657], [4.139, 8.991, 5.366], [9.663, 7.965, 14.027], [3.055, 1.028, 11.793], [6.9, 2.348, 10.597], [2.056, 1.378, 8.836], [5.316, 8.669, 12.04], [9.323, 8.22, 9.83], [7.398, 9.292, 18.588], [6.536, 6.813, 10.192], [5.596, 4.508, 20.123], [9.775, 4.081, 10.255], [5.462, 1.673, 19.309], [1.498, 8.148, 5.237], [10.365, 4.466, 8.824], [7.356, 10.349, 15.661], [6.758, 9.815, 5.606], [2.825, 8.132, 7.447], [5.956, 3.339, 9.745], [8.307, 6.558, 8.117], [2.994, 7.885, 5.84], [4.159, 7.927, 9.9], [2.692, 0.688, 10.174], [4.467, 3.968, 14.963], [8.932, 0.849, 6.656], [1.58, 7.942, 13.375], [9.318, 9.075, 5.339], [3.603, 5.219, 6.917], [0.397, 2.699, 6.909], [4.455, 2.186, 7.304], [5.073, 0.924, 6.467], [4.942, 4.146, 10.718], [2.667, 4.588, 12.152], [5.297, 2.321, 8.703], [10.45, 8.149, 7.446], [1.056, 3.74, 8.018], [8.02, 8.408, 12.076], [9.045, 8.014, 8.276], [8.076, 9.159, 7.698], [2.11, 5.735, 23.703], [3.633, 7.463, 18.451], [9.105, 5.735, 23.7], [7.333, 5.712, 19.683], [7.421, 6.685, 14.18], [3.533, 8.317, 13.142], [5.676, 4.768, 15.74], [7.243, 0.567, 19.584], [9.098, 2.925, 23.759], [2.104, 0.484, 23.709], [0.356, 1.776, 23.337], [0.36, 0.523, 21.754], [9.212, 8.513, 18.216], [9.112, 9.614, 22.24], [9.11, 0.486, 23.711], [0.355, 3.249, 21.951], [3.857, 7.024, 23.336], [7.32, 9.36, 14.316], [8.809, 7.202, 16.798], [5.607, 8.174, 23.763], [9.183, 3.366, 17.672], [5.603, 0.484, 23.696], [7.425, 5.905, 16.049], [7.365, 0.517, 21.753], [2.108, 4.362, 22.232], [4.099, 8.13, 14.948], [9.092, 4.552, 20.111], [0.219, 10.372, 14.143], [3.871, 0.559, 19.665], [5.535, 9.758, 20.129], [9.102, 4.36, 22.234], [7.343, 5.771, 21.753], [0.172, 5.839, 19.585], [3.897, 6.464, 16.363], [1.888, 2.094, 12.301], [5.6, 4.364, 22.236], [2.11, 2.927, 23.76], [7.477, 4.75, 17.924], [2.107, 8.177, 23.762], [2.108, 9.768, 20.055], [1.992, 10.075, 16.253], [3.896, 9.908, 17.971], [7.362, 8.495, 21.951], [10.423, 2.408, 18.955], [5.602, 5.732, 23.714], [9.185, 10.215, 20.084], [3.845, 0.515, 21.748], [7.827, 1.958, 18.27], [5.608, 9.606, 22.232], [5.6, 2.925, 23.76], [0.189, 4.868, 17.823], [3.858, 8.491, 21.943], [5.835, 7.121, 16.878], [3.852, 1.775, 23.329], [0.527, 0.724, 19.678], [3.854, 3.239, 21.935], [2.371, 1.745, 19.239], [7.356, 7.024, 23.338], [0.36, 8.495, 21.941], [0.362, 5.772, 21.748], [7.35, 3.245, 21.941], [2.076, 8.721, 17.855], [0.36, 7.028, 23.331], [2.109, 9.613, 22.234], [3.861, 5.768, 21.752], [5.531, 8.612, 18.215], [2.11, 4.994, 19.993], [8.783, 9.991, 16.43], [7.353, 1.778, 23.332], [9.112, 8.174, 23.763], [0.615, 7.63, 18.802], [7.259, 1.312, 15.021], [2.012, 3.523, 18.009], [4.026, 0.257, 15.699], [8.838, 7.069, 19.608], [3.203, 5.016, 15.148], [4.244, 2.559, 15.725], [4.052, 5.805, 19.631], [3.91, 4.883, 17.841], [8.825, 4.448, 15.775], [0.143, 0.265, 16.069], [0.268, 9.998, 18.021], [4.906, 4.002, 13.384], [5.737, 3.222, 17.692], [5.801, 7.037, 19.606], [6.043, 9.986, 16.545], [0.426, 5.795, 15.374], [9.167, 2.759, 14.29], [10.432, 9.383, 11.833], [6.391, 0.66, 12.791]]}, "structure_after_r2SCAN": {"cell_angstrom": [10.5, 10.5, 29.0], "elements": "Si Si O O O Si O Si Si O O Si O O Si O O O O O O Si O O Si Si Si Si O O O Si O O O O Si O Si O O O O O Si O O O Si O O Si O Si O O Si O O O Si O Si O O O O O Si O Si O O O O Hf O Hf O Hf O O Hf O Hf Hf O O Hf O O O Hf O Hf O Hf O O O Hf O Hf O Hf Hf O Hf O O O O O O O O O O O O Hf O O O O Hf Hf O O Hf O O O Hf Hf Hf O Hf O O Hf O O O Ca Ca O O O Sn O O Sn O O Ca O O Ca Ca O Ca", "tags": "011011000100011110110110101111011001110111111100100100111010000011000100212111112222122221121212211111221112212111212121221212121222212221112211111111111111111111", "positions_angstrom": [[5.265, 9.789, 6.292], [7.507, 5.796, 9.352], [2.093, 7.602, 16.473], [4.364, 3.748, 6.697], [8.527, 5.16, 10.462], [1.396, 3.7, 12.511], [2.082, 4.79, 7.348], [4.171, 7.804, 8.306], [0.012, 1.104, 7.019], [4.492, 1.621, 12.061], [4.382, 6.175, 8.025], [0.307, 8.926, 6.028], [2.952, 1.602, 7.502], [8.522, 1.798, 12.466], [9.094, 9.239, 11.041], [10.165, 2.465, 16.13], [4.496, 6.397, 11.998], [5.263, 8.869, 7.67], [9.37, 2.558, 9.988], [8.419, 0.115, 10.49], [6.665, 4.502, 8.818], [5.28, 7.481, 10.984], [1.806, 2.945, 9.215], [0.81, 10.486, 6.131], [8.391, 1.696, 10.897], [8.231, 9.89, 6.265], [0.36, 9.022, 13.368], [8.058, 8.248, 13.645], [0.799, 4.043, 13.953], [2.927, 10.219, 12.701], [0.596, 0.721, 8.518], [4.246, 4.738, 12.059], [0.185, 4.18, 11.523], [3.448, 6.298, 5.657], [4.139, 8.991, 5.366], [9.655, 8.082, 14.013], [3.028, 1.094, 11.773], [6.901, 2.328, 10.603], [2.056, 1.378, 8.836], [5.319, 8.718, 12.01], [9.345, 8.23, 9.826], [7.48, 9.688, 18.562], [6.528, 6.845, 10.17], [5.677, 4.897, 20.087], [9.755, 4.111, 10.243], [5.538, 2.04, 19.283], [1.498, 8.148, 5.237], [10.365, 4.466, 8.824], [7.408, 10.628, 15.578], [6.758, 9.815, 5.606], [2.825, 8.132, 7.447], [5.963, 3.337, 9.748], [8.307, 6.558, 8.117], [2.994, 7.885, 5.84], [4.138, 7.942, 9.895], [2.721, 0.72, 10.165], [4.444, 4.272, 15.028], [8.932, 0.849, 6.656], [1.593, 7.958, 13.446], [9.318, 9.075, 5.339], [3.603, 5.219, 6.917], [0.397, 2.699, 6.909], [4.455, 2.186, 7.304], [5.073, 0.924, 6.467], [4.987, 4.153, 10.752], [2.655, 4.626, 12.039], [5.297, 2.321, 8.703], [10.45, 8.149, 7.446], [1.056, 3.74, 8.018], [8.031, 8.538, 12.045], [9.045, 8.014, 8.276], [8.076, 9.159, 7.698], [2.194, 6.157, 23.671], [3.704, 7.857, 18.451], [9.19, 6.157, 23.668], [7.437, 6.088, 19.651], [7.338, 6.928, 14.151], [3.544, 8.418, 13.113], [5.686, 5.087, 15.725], [7.328, 0.953, 19.555], [9.183, 3.348, 23.727], [2.189, 0.906, 23.677], [0.441, 2.198, 23.305], [0.445, 0.945, 21.722], [9.272, 8.88, 18.166], [9.197, 10.036, 22.208], [9.195, 0.908, 23.679], [0.44, 3.671, 21.919], [3.942, 7.447, 23.304], [7.387, 9.606, 14.257], [8.779, 7.574, 16.785], [5.692, 8.597, 23.731], [9.26, 3.714, 17.562], [5.688, 0.906, 23.664], [7.466, 6.233, 16.038], [7.45, 0.94, 21.721], [2.193, 4.784, 22.2], [4.178, 8.382, 14.895], [9.185, 4.939, 20.089], [0.307, 10.436, 14.136], [3.95, 0.93, 19.631], [5.618, 10.144, 20.103], [9.187, 4.782, 22.202], [7.428, 6.193, 21.721], [0.26, 6.206, 19.523], [3.958, 6.823, 16.352], [1.846, 2.144, 12.267], [5.685, 4.786, 22.204], [2.194, 3.349, 23.728], [7.562, 5.108, 17.89], [2.192, 8.599, 23.73], [2.178, 10.16, 20.012], [2.083, 10.512, 16.244], [3.983, 10.285, 17.933], [7.446, 8.917, 21.919], [10.544, 2.756, 18.797], [5.687, 6.155, 23.682], [9.267, 10.625, 20.062], [3.93, 0.938, 21.716], [7.901, 2.348, 18.243], [5.693, 10.028, 22.2], [5.685, 3.347, 23.728], [0.274, 5.227, 17.758], [3.943, 8.913, 21.911], [5.88, 7.45, 16.874], [3.937, 2.197, 23.297], [0.607, 1.1, 19.626], [3.939, 3.661, 21.903], [2.461, 2.15, 19.28], [7.441, 7.446, 23.306], [0.445, 8.917, 21.909], [0.446, 6.194, 21.716], [7.435, 3.667, 21.909], [2.146, 9.111, 17.818], [0.445, 7.45, 23.299], [2.194, 10.035, 22.202], [3.946, 6.19, 21.72], [5.619, 8.984, 18.183], [2.192, 5.396, 19.969], [8.839, 10.327, 16.349], [7.438, 2.2, 23.3], [9.197, 8.597, 23.731], [0.686, 8.006, 18.755], [7.21, 1.572, 14.912], [2.12, 3.865, 17.956], [4.133, 0.64, 15.697], [8.919, 7.445, 19.562], [3.196, 5.354, 15.168], [4.189, 2.926, 15.89], [4.137, 6.204, 19.611], [3.977, 5.266, 17.846], [8.882, 4.797, 15.696], [0.204, 0.594, 15.983], [0.323, 10.37, 17.959], [4.828, 4.134, 13.444], [5.78, 3.64, 17.76], [5.899, 7.414, 19.572], [6.116, 10.254, 16.486], [0.63, 6.043, 15.222], [9.095, 3.087, 14.184], [10.493, 9.407, 11.822], [6.404, 0.802, 12.717]]}, "run_times": ["melt and quench of 2 cells with the learned potential PET-MAD, 64 runs (162 atoms): 1,901 to 6,134 s each on 4 vCPUs (AMD EPYC, Intel Xeon).", "r²SCAN relaxation, 128 runs (162 atoms): 123 to 1,045 s each on 16 vCPUs (AMD EPYC, Intel Xeon).", "HSE06 single point, 4 runs (162 atoms): 644 to 1,051 s each on 16 vCPUs (Intel Xeon)."]}